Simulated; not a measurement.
{"material": "amorphous Al₆₈La₃₂ oxide", "family": "optical oxide films and glasses", "design": {"base": "Al", "second": "La", "second_percent": 32, "third": null, "third_percent": 0, "fourth": null, "fourth_percent": 0}, "nominal_atomic_percent": {"Al": 27.2, "La": 12.8, "O": 60.0}, "method": "One cell of this glass, which learned potentials quenched from the melt and DFT then relaxed. One cell's values scatter about the glass's. Springs kept the hot anions from pairing. So fast a quench leaves more disorder than a real glass has, and the composition may really crystallise or unmix. VASP then calculated the cells in r²SCAN+rVV10 at one k-point, without spin. A cell counts as relaxed if no force is over 0.15 eV/Å. A learned potential proposes how the ions follow a strain or a field, and directions in which it slides are pinned. That can leave one cell's modulus a fifth too high. The moduli are Voigt's averages, an upper bound. Neighbours are counted within 1.32 times the cation's usual distance to its three nearest anions, and their means are over the cations. The mean bond length averages each kind of bond's median. The formation energy is from the elements' crystals and molecules, whose runs had their own cutoff and k-meshes, with no correction. The electrons' responses are plain r²SCAN's. The spectrum is of independent electrons on a finer mesh, with the empty bands raised by HSE06's shift. Tauc's line is fitted where α is 30,000 to 200,000 per cm, and no gap is given where it ends well below the cells' lowest transitions. The index is at 633 nm, from ε∞ in a finite field, with that spectrum's dispersion.", "check_against_measurements": {"summary": "Against measurements on dense films and bulk glasses of oxides and oxynitrides, this method's mean error, and its root-mean-square error in a change, were: density 1% low and 5% (45 cases); Young's modulus 18% low and 21% (29 cases); index 1% high and 3% (34 cases); dielectric constant κ 3% low and 37% (76 cases); Tauc gap 13% low and 23% (31 cases, and 1 with no value). Over amorphous materials of all sorts, they were 1% high and 2% for 50 bond lengths, and 1% high and 13% for 53 coordination numbers. No formation energy or thermal conductivity was compared.", "properties": {"density": {"bar": "met", "least_change_taken_as_resolved": "12%"}, "Young's modulus": {"bar": "missed, with an error in a change of 21% (23% among films), against a bar of 11% and 64% for predicting no change", "least_change_taken_as_resolved": "26%"}, "refractive index": {"bar": "missed, with an error in a change of 4.1% among films, against a bar of 3.5% and 19% for predicting no change", "least_change_taken_as_resolved": "7%"}, "dielectric constant κ": {"bar": "missed, with an error in a change of 37% (45% among films), against a bar of 15% and 90% for predicting no change", "least_change_taken_as_resolved": "57%"}, "Tauc gap": {"bar": "missed, with an error in a change of 23%, against a bar of 9% and 39% for predicting no change", "least_change_taken_as_resolved": "26%"}, "mean bond length": {"bar": "missed, with an error in a change of 2.7% among films, against a bar of 2% and 22% for predicting no change", "least_change_taken_as_resolved": "4%"}, "mean coordination number": {"bar": "missed, with an error in a change of 13% (15% among films), against a bar of 10% and 69% for predicting no change", "least_change_taken_as_resolved": "17%"}}}, "atoms_in_the_cell": {"Al": 27, "La": 13, "O": 60}, "density_g_per_cm3": 4.486, "youngs_modulus_gpa": 97.074, "mean_coordination": 5.175, "mean_bond_length_angstrom": 2.108, "formation_energy_ev_per_atom": -3.401, "static_dielectric_constant": 15.962, "refractive_index": 1.831, "tauc_gap_ev": 5.876, "bulk_modulus_gpa": 92.808, "shear_modulus_gpa": 36.613, "electronic_dielectric_constant": 3.283, "hse06_gap_between_levels_at_gamma_ev": 5.297, "failures": [], "structure_from_the_learned_potential": {"cubic_cell_side_angstrom": 10.909, "positions_angstrom": {"Al": [[3.049, 2.677, 1.807], [5.301, 0.983, 8.002], [8.943, 8.232, 6.912], [8.261, 0.338, 8.551], [1.329, 0.438, 1.842], [8.802, 7.927, 0.328], [10.178, 1.552, 4.243], [1.526, 3.978, 6.757], [6.687, 8.776, 2.153], [4.916, 0.306, 2.304], [5.005, 3.934, 3.492], [0.661, 9.553, 0.04], [2.477, 0.917, 7.308], [4.332, 4.837, 0.614], [7.87, 3.338, 4.105], [10.551, 0.014, 6.838], [4.676, 6.886, 2.545], [9.158, 2.95, 6.92], [4.078, 1.581, 5.008], [5.984, 9.07, 7.809], [0.758, 8.378, 5.972], [5.781, 2.22, 0.016], [1.976, 4.469, 10.001], [7.436, 3.175, 8.969], [0.141, 3.403, 2.28], [0.267, 1.445, 9.642], [3.595, 5.915, 5.283]], "La": [[10.009, 9.022, 3.344], [7.287, 10.824, 5.12], [10.503, 5.378, 4.711], [8.547, 1.026, 1.219], [1.516, 6.678, 1.485], [4.019, 9.504, 10.846], [2.656, 7.221, 8.441], [4.555, 4.066, 7.579], [3.73, 9.323, 4.83], [6.317, 6.575, 9.609], [8.238, 4.977, 1.36], [7.03, 6.308, 5.383], [10.196, 5.65, 8.571]], "O": [[5.191, 1.783, 6.406], [4.315, 6.365, 6.858], [3.729, 0.291, 8.369], [2.092, 5.047, 5.46], [7.802, 1.821, 7.727], [4.525, 3.005, 0.87], [0.855, 0.404, 0.06], [5.95, 0.724, 0.928], [9.432, 0.922, 9.73], [5.53, 2.282, 9.167], [0.51, 7.53, 4.451], [3.826, 5.053, 9.767], [9.079, 10.137, 7.458], [7.421, 2.8, 10.748], [1.981, 8.785, 10.121], [9.568, 2.988, 1.468], [2.608, 2.637, 6.945], [7.733, 10.023, 2.836], [3.722, 2.705, 3.601], [6.307, 7.314, 3.082], [8.417, 8.717, 5.249], [2.514, 4.35, 0.904], [1.852, 4.976, 8.156], [9.304, 7.342, 1.903], [10.707, 3.929, 6.669], [8.347, 5.036, 3.688], [0.823, 0.635, 8.022], [9.913, 9.161, 10.795], [6.505, 3.246, 3.041], [3.242, 0.671, 1.783], [8.656, 6.454, 10.256], [3.913, 7.239, 0.97], [3.633, 7.123, 3.979], [6.53, 10.641, 8.517], [8.456, 1.667, 3.799], [5.585, 9.469, 6.159], [9.088, 3.693, 8.596], [1.032, 6.012, 10.285], [10.715, 7.938, 7.391], [4.996, 9.443, 2.217], [2.413, 8.4, 6.455], [4.408, 5.155, 2.429], [6.088, 5.269, 0.482], [8.966, 6.384, 6.462], [9.886, 1.425, 6.016], [8.011, 3.657, 5.792], [2.838, 0.461, 5.601], [0.226, 9.988, 5.519], [4.816, 8.401, 8.959], [10.717, 0.454, 2.945], [7.097, 8.463, 0.467], [1.38, 2.242, 1.93], [0.167, 5.133, 2.343], [6.602, 4.629, 8.366], [7.361, 7.991, 7.785], [1.249, 9.462, 1.763], [10.85, 3.104, 4.01], [5.131, 0.48, 4.034], [4.998, 4.76, 5.04], [1.002, 3.0, 9.767]]}}, "structure_relaxed_by_dft": {"cubic_cell_side_angstrom": 10.896, "positions_angstrom": {"Al": [[3.033, 2.691, 1.815], [5.314, 0.974, 7.982], [8.944, 8.22, 6.89], [8.258, 0.301, 8.533], [1.329, 0.446, 1.842], [8.767, 7.934, 0.324], [10.186, 1.549, 4.249], [1.526, 3.99, 6.766], [6.673, 8.777, 2.147], [4.914, 0.319, 2.294], [4.988, 3.934, 3.507], [0.659, 9.557, 0.034], [2.482, 0.932, 7.325], [4.321, 4.841, 0.614], [7.852, 3.324, 4.111], [10.573, 10.876, 6.834], [4.683, 6.872, 2.535], [9.162, 2.917, 6.914], [4.065, 1.592, 5.002], [5.939, 9.033, 7.749], [0.778, 8.319, 5.923], [5.77, 2.219, 0.011], [1.964, 4.476, 10.013], [7.439, 3.143, 8.959], [0.141, 3.416, 2.275], [0.258, 1.454, 9.634], [3.595, 5.969, 5.323]], "La": [[9.984, 9.02, 3.318], [7.265, 10.838, 5.126], [10.475, 5.367, 4.712], [8.545, 1.021, 1.212], [1.521, 6.697, 1.512], [4.027, 9.531, 10.815], [2.632, 7.216, 8.428], [4.571, 4.055, 7.569], [3.67, 9.347, 4.743], [6.288, 6.566, 9.588], [8.221, 4.997, 1.385], [6.983, 6.321, 5.414], [10.174, 5.611, 8.578]], "O": [[5.193, 1.772, 6.387], [4.399, 6.362, 6.886], [3.74, 0.301, 8.378], [2.097, 5.09, 5.506], [7.8, 1.782, 7.704], [4.498, 2.995, 0.852], [0.844, 0.416, 0.069], [5.918, 0.696, 0.886], [9.415, 0.906, 9.72], [5.558, 2.273, 9.143], [0.508, 7.506, 4.385], [3.813, 5.053, 9.755], [9.114, 10.079, 7.477], [7.416, 2.79, 10.744], [1.98, 8.804, 10.085], [9.541, 2.998, 1.492], [2.611, 2.653, 6.968], [7.716, 10.032, 2.818], [3.692, 2.717, 3.606], [6.309, 7.307, 3.074], [8.449, 8.758, 5.234], [2.507, 4.37, 0.923], [1.814, 4.988, 8.173], [9.232, 7.341, 1.908], [10.697, 3.918, 6.66], [8.31, 5.03, 3.704], [0.833, 0.63, 8.03], [9.883, 9.188, 10.853], [6.478, 3.214, 3.06], [3.226, 0.667, 1.806], [8.64, 6.468, 10.23], [3.915, 7.225, 0.962], [3.65, 7.118, 3.971], [6.526, 10.595, 8.448], [8.463, 1.656, 3.807], [5.535, 9.427, 6.096], [9.104, 3.633, 8.596], [1.011, 6.02, 10.302], [10.733, 7.882, 7.352], [4.978, 9.438, 2.226], [2.45, 8.255, 6.357], [4.416, 5.144, 2.425], [6.079, 5.265, 0.486], [8.952, 6.379, 6.435], [9.897, 1.393, 6.021], [8.013, 3.628, 5.796], [2.825, 0.482, 5.613], [0.292, 9.95, 5.519], [4.792, 8.401, 8.937], [10.729, 0.446, 2.956], [7.059, 8.467, 0.447], [1.367, 2.25, 1.909], [0.152, 5.148, 2.35], [6.622, 4.618, 8.358], [7.329, 7.96, 7.721], [1.26, 9.441, 1.754], [10.844, 3.105, 4.004], [5.119, 0.503, 4.019], [4.972, 4.768, 5.048], [1.013, 3.0, 9.767]]}}, "run_times": ["melt and quench on the learned potential PET-MAD-S 1.6 (with VASP's single points, to correct its pressure), 6 runs (100 atoms): 5,394 to 8,168 s each on 4 vCPUs (AMD EPYC).", "r²SCAN+rVV10 relaxation in VASP, 6 runs (100 atoms): 460 to 786 s each on 16 vCPUs (AMD EPYC).", "r²SCAN response to a field in VASP, 4 runs (100 atoms): 2,182 to 2,895 s each on 16 vCPUs (AMD EPYC).", "r²SCAN+rVV10 force constants in VASP, 4 runs (100 atoms): 723 to 911 s each on 16 vCPUs (AMD EPYC).", "r²SCAN+rVV10 elastic constants in VASP, 5 runs (100 atoms): 941 to 4,863 s each on 16 vCPUs (AMD EPYC, Intel Xeon).", "HSE06 levels in VASP, 4 runs (100 atoms): 253 to 362 s each on 16 vCPUs (AMD EPYC).", "r²SCAN optical spectrum in VASP, 4 runs (100 atoms): 766 to 874 s each on 16 vCPUs (AMD EPYC, Intel Xeon).", "r²SCAN+rVV10 elastic constants in VASP, with no result: 1,528 s on 16 vCPUs (AMD EPYC)."]}